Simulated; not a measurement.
{"formula": "Mg5Zn", "space_group": "Amm2", "property": "Bader charges", "method": {"name": "r²SCAN, with Bader's analysis of the density", "program": "our DFT code", "known_error": "In our tests on over 100 crystals, our DFT code's and VASP's mean charges of an element differed by 0.01 e in the median, and by about 0.3 e at most, in perchlorates, where our DFT code's match a calculation with all the electrons."}, "notes": ["A Bader charge is not an oxidation state: in a salt it's usually smaller, and in an alloy it also counts how the atoms share the space.", "Our own script averages the atoms' charges, and gives any maximum of the density on a bond between two like atoms of a non-metal or metalloid to those atoms.", "Electrons between the atoms, as in an electride, count as an atom's unless the density has a maximum there."], "caution": "Some of these results are doubtful; see the notes after them.", "values": {"mean_charges_e": {"Mg": null, "Zn": -2.28}, "mean_basin_volumes_Å3": {"Mg": 12.4, "Zn": 38.8}, "electrons_outside_the_atoms_per_formula_unit": null}, "structure": {"cell": {"a": 4.974, "b": 3.15, "c": 15.918}, "sites": [["Mg", "2a", 0, 0, 0], ["Mg", "2a", 0, 0, 0.3278], ["Mg", "2a", 0, 0, 0.66], ["Mg", "2b", 0.5, 0, 0.2087], ["Mg", "2b", 0.5, 0, 0.8901], ["Zn", "2b", 0.5, 0, 0.5507]], "relaxed_in": "r²SCAN", "starting_structure": "a calculated one from the Materials Project"}, "ground_state": {"method": "r²SCAN", "program": "our DFT code", "energy_above_hull_meV_per_atom": 46, "magnetic_order": "none"}, "notes_on_the_results": {"notes": ["The density has maxima away from the nuclei, whose 2.49 electrons per formula unit belong to no atom.", "Some are so faint that a small change of the density could remove them. Mg has +0.95 e with them and about +0.70 without, so its charge is not settled.", "The basins leave out 19% of the cell, where the density is under 0.001 electrons per bohr³ or belongs to no atom."]}, "run_times": {"this_property": ["Our DFT code, r²SCAN single point with Bader charges (6 atoms, 864 k-points): 45 s on 4 vCPUs (Intel Xeon)."]}}